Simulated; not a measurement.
{"material": "amorphous SiO₂/largely crystalline HfO₂ with an oxide layer of 50% W and 50% Zr, at 10.9×10¹⁴ cations/cm²", "family": "thinner and thicker dipole layers between amorphous silica and largely crystalline hafnia", "design": {"dopant": "Zr", "codopant": "W", "share": 50, "cations": 12}, "added_cations_1e14_per_cm2": {"W": 5.44, "Zr": 5.44}, "method": "Learned potentials made this structure. NEP89 quenched the two films, and PET-MAD relaxed them, and then, with every mass set to 25 u, melted the middle of the stack at 5000 K, held it at 3200 K for 4.5 ps, cooled it to 1400 K in 9 ps and then to 100 K, and relaxed it. r²SCAN at 500 eV (PAW, Γ point, dipole correction) then relaxed it for up to 12 steps, towards 0.12 eV/Å. Atoms tagged 0 stayed where the potentials put them, and those tagged 2 moved as one body. The undoped stacks' and crystalline oxides' values were calculated beforehand in the DFT code, with the same PAW files. A threshold shift is the vacuum step of a blank, which is the same stack with a layer of HfO₂, less this stack's. The blank's layer has as many cations as this one. What HSE06 adds to the blank is taken from a blank with eight. No cell was tested for whether bonds still join the silica to the hafnia.", "check_against_measurements": "At this dose the method failed its check. With La, Al and Y, mean shifts from the blank were 0.37 V off, where predicting no shift gives 0.29, though the three came out in the measured order. From the stack with no layer, which wasn't the check's zero, they were 0.20 V off. The measured values were interpolated or scaled from other doses, and the other elements and quantities are unchecked at this one. No measured shift was compared for W. No measured shift was compared for Zr.", "limits": "There is no silicon channel, gate metal or fixed charge, and the layer was put at the interface by hand. The potentials have no explicit long-range electrostatics. PET-MAD's energies favour large dipoles more than r²SCAN's do, so it probably exaggerates differences between layers. The slab's free faces can set its gap. The melt's height is fixed by an assumed volume for each oxide, which the added thickness mostly repeats.", "note": "This is one small glass. Its step scatters from glass to glass by 0.6 to 1.2 V, depending on the layer, so only the mean of many is a prediction. A state's shares are as the DFT code divides it among the atoms, and another division would give other shares.", "zero_of_the_shifts": "The blank only adds HfO₂ to HfO₂, which should shift nothing, yet its vacuum step lies 0.41 ± 0.05 V from that of the stack with no layer, for an unknown cause. So the zero of these shifts is unsure by about that much, and those from the blank were mostly more negative than the measured ones. This layer's mean shift is negative from the blank and positive from the stack with no layer, so the calculation doesn't show which way it moves a threshold.", "threshold_shift_of_all_cells_V": {"mean": -0.16, "standard_error": 0.068, "cells": 128, "mean_from_the_stack_with_no_layer": 0.25}, "r2SCAN": {"vacuum_step_hafnia_less_silica_eV": -1.016, "slab_gap_eV": 3.132, "highest_filled_state_shares": {"O": 0.95, "Si": 0.0, "Hf": 0.04, "Zr": 0.01, "W": 0.0}, "lowest_empty_state_shares": {"O": 0.37, "Si": 0.0, "Hf": 0.01, "Zr": 0.1, "W": 0.52}, "threshold_shift_V": -0.64, "largest_force_left_eV_per_angstrom": 0.094, "dopants": {"W": {"effective_coordination_number": 4.55, "oxygen_bond_angstrom": 1.845, "share_of_its_oxygens_on_Si": 0.12, "share_of_its_oxygens_on_Hf": 0.27}, "Zr": {"effective_coordination_number": 5.26, "oxygen_bond_angstrom": 2.073, "share_of_its_oxygens_on_Si": 0.18, "share_of_its_oxygens_on_Hf": 0.29}}, "Si_O_Si_bridges": 44, "oxygens_on_one_Si": 8, "O_O_bonds": 0}, "structure_from_the_learned_potentials": {"cell_angstrom": [10.5, 10.5, 32.0], "elements": "O Si O O Si O O O O O O O Si Si O O Si Si O O Si O O O O O O Si Si O Si Si O Si Si Si O Si O O O Si Si O O O O O Si Si O O Si Si O O O O O O Si O O O O Si O O O O Si O O O O Hf O O Hf O O O O O O O Hf O O O O O O Hf O O O O Hf O O O Hf Hf O O Hf Hf O O O O O O O O Hf O Hf O Hf Hf O Hf O Hf O Hf O Hf Hf O Hf O O Hf O Hf Hf O O Hf O Hf O O Zr Zr W O O O O O O O O O Zr O O O O Zr W O O W W O O O O O O O O O O O O Zr Zr O W W", "tags": "111010100010011100000100100111111011000101011111000100100001010010110010122222112211112221212122112212111122211111121222122221212111212122211211111111111111111111111111111111111111111111", "positions_angstrom": [[2.329, 5.205, 10.592], [1.361, 8.214, 11.875], [9.137, 2.795, 11.781], [10.174, 3.996, 5.43], [4.464, 2.019, 11.422], [6.128, 1.006, 5.908], [5.433, 1.323, 10.332], [4.032, 7.667, 8.532], [0.287, 7.834, 7.746], [8.171, 8.088, 8.096], [4.055, 8.004, 19.52], [9.475, 1.37, 5.822], [5.433, 10.312, 6.803], [3.619, 4.627, 9.784], [9.647, 8.62, 10.061], [9.562, 0.107, 11.714], [9.619, 8.668, 8.496], [2.504, 10.096, 7.064], [2.319, 4.42, 5.809], [2.261, 8.677, 6.262], [0.765, 8.012, 6.202], [6.809, 7.129, 10.093], [1.303, 0.606, 6.691], [10.314, 9.224, 5.591], [5.619, 7.012, 12.44], [5.412, 8.695, 6.485], [7.575, 3.194, 5.732], [2.016, 5.336, 12.202], [1.534, 0.901, 12.344], [4.767, 5.693, 10.183], [5.361, 7.074, 10.853], [8.457, 1.338, 11.62], [10.364, 4.054, 9.918], [4.936, 7.294, 7.228], [2.918, 4.213, 14.801], [0.083, 3.337, 11.333], [6.409, 2.52, 8.035], [6.594, 1.3, 9.096], [6.242, 6.45, 7.675], [3.897, 3.256, 10.595], [8.523, 5.543, 8.654], [9.222, 9.008, 11.557], [10.264, 0.127, 6.475], [7.898, 1.255, 10.056], [0.629, 4.48, 12.35], [1.673, 9.784, 12.167], [2.823, 2.55, 14.855], [4.375, 8.438, 10.717], [9.132, 2.937, 6.139], [0.816, 5.0, 6.063], [6.099, 10.469, 8.285], [1.841, 8.039, 10.316], [6.217, 2.586, 6.409], [9.75, 4.507, 8.528], [2.002, 6.916, 12.612], [9.269, 3.171, 7.743], [0.504, 5.069, 7.661], [4.152, 6.164, 6.351], [0.719, 6.55, 5.498], [1.045, 2.006, 11.228], [3.755, 4.588, 6.582], [3.065, 4.648, 13.233], [2.544, 9.824, 8.656], [3.454, 4.271, 8.145], [10.302, 8.098, 12.344], [7.463, 6.754, 8.668], [7.706, 1.143, 13.027], [6.144, 8.267, 15.817], [3.888, 0.28, 6.662], [4.923, 3.544, 6.083], [3.178, 8.572, 9.571], [9.679, 10.195, 7.938], [3.278, 0.054, 20.585], [2.795, 2.503, 24.55], [0.07, 2.494, 24.744], [4.2, 7.744, 25.04], [2.828, 0.746, 26.501], [8.079, 0.746, 26.501], [10.359, 3.964, 20.874], [9.52, 5.903, 21.02], [0.063, 5.991, 24.749], [8.073, 4.245, 26.515], [4.915, 1.167, 18.893], [6.718, 4.249, 22.758], [6.432, 2.463, 20.93], [6.972, 5.675, 20.599], [9.446, 4.241, 25.04], [2.824, 4.243, 26.51], [0.389, 0.74, 26.559], [9.171, 7.738, 22.892], [2.787, 5.989, 24.552], [5.218, 4.428, 19.236], [8.037, 5.989, 24.554], [7.968, 5.878, 22.449], [8.046, 2.505, 24.554], [0.07, 9.489, 24.741], [9.179, 0.687, 22.888], [3.889, 7.941, 22.784], [1.537, 2.494, 26.132], [8.076, 7.742, 26.505], [3.838, 2.645, 20.847], [5.635, 7.749, 26.57], [2.954, 1.491, 19.178], [10.398, 0.67, 21.195], [6.926, 6.19, 17.447], [9.272, 4.125, 22.802], [4.2, 4.245, 25.039], [6.788, 2.497, 26.137], [5.316, 9.494, 24.748], [6.704, 7.531, 22.488], [3.962, 0.775, 22.876], [1.596, 5.469, 18.353], [5.987, 9.5, 21.099], [3.929, 4.194, 22.918], [1.629, 4.915, 15.489], [0.385, 7.742, 26.564], [5.318, 4.195, 21.265], [5.639, 0.745, 26.562], [9.451, 7.74, 25.037], [5.632, 4.245, 26.568], [7.572, 9.431, 22.522], [4.205, 0.747, 25.036], [2.824, 7.742, 26.507], [6.783, 5.994, 26.14], [5.321, 2.498, 24.747], [7.81, 2.433, 22.469], [5.313, 5.997, 24.753], [2.572, 9.584, 22.401], [2.794, 9.492, 24.551], [2.758, 6.182, 22.401], [0.008, 7.787, 21.316], [9.176, 2.35, 20.928], [1.536, 9.49, 26.132], [1.391, 7.702, 22.805], [8.046, 9.492, 24.552], [2.528, 2.577, 22.404], [0.382, 4.241, 26.566], [9.456, 0.741, 25.034], [6.786, 9.494, 26.134], [9.825, 7.718, 19.278], [1.024, 9.483, 21.026], [1.532, 5.989, 26.136], [9.717, 4.378, 18.96], [5.201, 0.832, 21.151], [0.721, 1.279, 13.716], [3.209, 1.162, 12.189], [0.36, 4.765, 17.049], [5.695, 7.518, 20.642], [4.596, 4.372, 17.558], [4.326, 5.974, 21.132], [2.269, 0.877, 17.333], [3.26, 3.267, 17.928], [2.843, 0.132, 14.732], [1.365, 0.887, 22.654], [6.645, 0.742, 22.734], [3.959, 6.132, 17.704], [5.175, 1.11, 15.697], [8.254, 9.231, 14.56], [6.37, 1.399, 17.332], [1.244, 2.232, 20.416], [1.799, 6.802, 20.531], [5.223, 9.924, 13.577], [4.267, 4.534, 15.65], [6.644, 8.294, 13.574], [2.654, 7.024, 18.816], [1.853, 8.219, 17.924], [0.494, 2.699, 16.346], [1.433, 1.276, 15.761], [8.693, 9.383, 18.896], [10.038, 0.05, 19.045], [7.944, 1.247, 16.126], [9.381, 6.106, 16.976], [7.711, 8.762, 11.974], [1.501, 4.356, 22.051], [7.375, 0.101, 18.671], [7.734, 6.657, 14.599], [5.144, 2.194, 12.923], [7.34, 7.945, 19.432], [8.607, 8.681, 17.168], [8.89, 9.5, 20.953], [6.116, 3.34, 17.148], [8.889, 0.511, 14.599], [8.552, 6.125, 18.997], [0.128, 0.08, 15.811], [7.594, 7.342, 16.237], [4.376, 0.881, 14.123]]}, "structure_after_r2SCAN": {"cell_angstrom": [10.5, 10.5, 32.0], "elements": "O Si O O Si O O O O O O O Si Si O O Si Si O O Si O O O O O O Si Si O Si Si O Si Si Si O Si O O O Si Si O O O O O Si Si O O Si Si O O O O O O Si O O O O Si O O O O Si O O O O Hf O O Hf O O O O O O O Hf O O O O O O Hf O O O O Hf O O O Hf Hf O O Hf Hf O O O O O O O O Hf O Hf O Hf Hf O Hf O Hf O Hf O Hf Hf O Hf O O Hf O Hf Hf O O Hf O Hf O O Zr Zr W O O O O O O O O O Zr O O O O Zr W O O W W O O O O O O O O O O O O Zr Zr O W W", "tags": "111010100010011100000100100111111011000101011111000100100001010010110010122222112211112221212122112212111122211111121222122221212111212122211211111111111111111111111111111111111111111111", "positions_angstrom": [[2.301, 5.214, 10.482], [1.45, 8.221, 11.853], [9.273, 2.738, 11.794], [10.174, 3.996, 5.43], [4.551, 2.102, 11.37], [6.128, 1.006, 5.908], [5.481, 1.325, 10.319], [4.032, 7.667, 8.532], [0.287, 7.834, 7.746], [8.171, 8.088, 8.096], [4.809, 8.302, 18.965], [9.475, 1.37, 5.822], [5.433, 10.312, 6.803], [3.637, 4.67, 9.747], [9.733, 8.606, 10.051], [9.687, 0.13, 11.683], [9.619, 8.668, 8.496], [2.504, 10.096, 7.064], [2.319, 4.42, 5.809], [2.261, 8.677, 6.262], [0.765, 8.012, 6.202], [6.815, 7.131, 10.091], [1.303, 0.606, 6.691], [10.314, 9.224, 5.591], [5.654, 7.127, 12.439], [5.412, 8.695, 6.485], [7.575, 3.194, 5.732], [2.111, 5.338, 12.105], [1.711, 0.926, 12.226], [4.743, 5.756, 10.216], [5.371, 7.132, 10.851], [8.521, 1.327, 11.546], [10.351, 4.074, 9.929], [4.936, 7.294, 7.228], [3.386, 4.323, 14.512], [0.191, 3.314, 11.296], [6.409, 2.52, 8.035], [6.594, 1.3, 9.096], [6.242, 6.45, 7.675], [3.974, 3.296, 10.51], [8.523, 5.543, 8.654], [9.323, 9.029, 11.532], [10.264, 0.127, 6.475], [7.945, 1.259, 10.005], [0.776, 4.417, 12.344], [1.812, 9.797, 12.11], [3.184, 2.673, 14.655], [4.4, 8.503, 10.692], [9.132, 2.937, 6.139], [0.816, 5.0, 6.063], [6.099, 10.469, 8.285], [1.878, 8.015, 10.293], [6.217, 2.586, 6.409], [9.75, 4.507, 8.528], [2.071, 6.901, 12.571], [9.269, 3.171, 7.743], [0.504, 5.069, 7.661], [4.152, 6.164, 6.351], [0.719, 6.55, 5.498], [1.169, 2.0, 11.102], [3.755, 4.588, 6.582], [3.342, 4.671, 12.919], [2.544, 9.824, 8.656], [3.454, 4.271, 8.145], [10.4, 8.141, 12.34], [7.463, 6.754, 8.668], [7.779, 1.076, 12.937], [6.603, 8.563, 15.652], [3.888, 0.28, 6.662], [4.923, 3.544, 6.083], [3.196, 8.586, 9.557], [9.679, 10.195, 7.938], [4.014, 0.431, 20.234], [3.562, 2.954, 24.134], [0.836, 2.945, 24.328], [4.966, 8.195, 24.624], [3.594, 1.196, 26.085], [8.846, 1.197, 26.085], [11.085, 4.423, 20.496], [10.23, 6.357, 20.619], [0.83, 6.442, 24.333], [8.84, 4.696, 26.099], [5.596, 1.539, 18.574], [7.46, 4.687, 22.351], [7.169, 2.905, 20.515], [7.646, 6.095, 20.202], [10.213, 4.692, 24.624], [3.59, 4.694, 26.094], [1.155, 1.19, 26.143], [9.914, 8.19, 22.479], [3.553, 6.439, 24.136], [5.805, 4.823, 18.806], [8.803, 6.44, 24.138], [8.683, 6.328, 22.047], [8.813, 2.956, 24.138], [0.836, 9.94, 24.325], [9.922, 1.146, 22.493], [4.646, 8.394, 22.313], [2.304, 2.944, 25.716], [8.843, 8.193, 26.089], [4.565, 3.056, 20.463], [6.401, 8.2, 26.154], [3.618, 1.88, 18.866], [11.123, 1.116, 20.817], [7.553, 6.645, 17.248], [10.025, 4.58, 22.39], [4.966, 4.696, 24.623], [7.555, 2.948, 25.721], [6.082, 9.944, 24.332], [7.431, 7.958, 22.108], [4.706, 1.236, 22.482], [2.24, 5.79, 18.006], [6.69, 9.926, 20.729], [4.68, 4.626, 22.508], [2.177, 5.136, 15.202], [1.151, 8.193, 26.148], [6.05, 4.623, 20.846], [6.406, 1.196, 26.146], [10.218, 8.191, 24.621], [6.399, 4.696, 26.152], [8.297, 9.852, 22.126], [4.972, 1.198, 24.62], [3.591, 8.193, 26.091], [7.55, 6.445, 25.724], [6.087, 2.949, 24.331], [8.546, 2.875, 22.06], [6.079, 6.448, 24.337], [3.302, 10.024, 22.003], [3.56, 9.943, 24.135], [3.48, 6.608, 21.978], [0.753, 8.226, 20.895], [9.917, 2.803, 20.533], [2.302, 9.94, 25.716], [2.133, 8.118, 22.386], [8.812, 9.943, 24.136], [3.272, 3.019, 22.026], [1.148, 4.692, 26.15], [10.223, 1.192, 24.618], [7.553, 9.945, 25.718], [10.561, 8.178, 18.873], [1.742, 9.932, 20.647], [2.299, 6.44, 25.72], [10.336, 4.794, 18.608], [5.943, 1.263, 20.766], [0.935, 1.347, 13.6], [3.355, 1.208, 12.118], [0.911, 5.097, 16.739], [6.365, 7.961, 20.269], [5.226, 4.677, 17.122], [5.045, 6.397, 20.732], [2.674, 1.164, 17.203], [3.911, 3.55, 17.536], [3.111, 0.262, 14.708], [2.107, 1.334, 22.268], [7.397, 1.184, 22.326], [4.575, 6.428, 17.126], [5.544, 1.329, 15.57], [8.68, 9.236, 14.343], [6.965, 1.754, 17.028], [1.979, 2.668, 20.046], [2.546, 7.244, 20.091], [5.402, 10.066, 13.485], [4.809, 4.636, 15.206], [6.764, 8.408, 13.46], [3.356, 7.346, 18.332], [2.556, 8.512, 17.408], [0.912, 2.983, 16.162], [1.766, 1.472, 15.671], [9.391, 9.818, 18.544], [10.728, 0.495, 18.684], [8.411, 1.422, 15.733], [9.968, 6.483, 16.595], [7.783, 8.838, 11.836], [2.248, 4.815, 21.643], [8.066, 0.537, 18.345], [7.982, 6.819, 14.353], [5.293, 2.341, 12.816], [8.095, 8.393, 19.183], [9.17, 9.043, 16.86], [9.624, 9.96, 20.58], [6.783, 3.705, 16.729], [9.318, 0.551, 14.286], [9.225, 6.592, 18.637], [0.454, 0.303, 15.771], [8.146, 7.7, 15.908], [4.628, 1.047, 14.079]]}, "run_times": ["melt and quench of 2 cells with the learned potential PET-MAD, 64 runs (186 atoms): 4,592 to 6,851 s each on 4 vCPUs (AMD EPYC).", "r²SCAN relaxation, 128 runs (186 atoms): 148 to 1,033 s each on 16 vCPUs (AMD EPYC, Intel Xeon).", "HSE06 single point, 4 runs (186 atoms): 611 to 1,264 s each on 16 vCPUs (AMD EPYC, Intel Xeon)."]}